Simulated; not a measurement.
{"formula": "AcZnPuO6", "space_group": "P312", "property": "relaxed structure and formation energy", "method": {"name": "r²SCAN", "program": "dft", "known_error": "On compounds of Pa to Cm in our tests, with or without rVV10, it missed over 50 measured formation enthalpies by 0.07 to 0.08 eV per atom and 147 volumes by 2.2% on average."}, "notes": ["A learned potential took the relaxation's first steps, and DFT finished it. No distortion of lower symmetry was looked for, except any that an order of spins or orbitals brings, so the crystal may be unstable against one.", "The values with spin–orbit coupling rest on a further run, with no atom moved and the spins started along c. All the others leave it out. With Pa to Cm we haven't tested the coupling's effect on the formation energy against measurement, and it can differ much between functionals and between programs.", "The hull is built from a list of measured and predicted phases of these elements, in the same method. Most of those were relaxed by a learned potential and then loosely by DFT, which in a few left the potential's cell as it was.", "In our tests the cohesive energies of Th to Cm missed by up to 1 eV per atom.", "The density takes Pu's mass number as 244.", "The formation energy is relative to hcp Zn, fcc Ac, distorted δ-Pu (not its usual form, antiferromagnetic in r²SCAN, unlike the real metal) and O₂ molecules.", "Our list of phases has no other structure of this formula, so none was compared.", "A partly filled 5f shell has several states in r²SCAN, and a calculation can end in one that is up to 0.1 eV per atom above the lowest, with another gap and another ranking of the magnetic orders.", "The moments on plutonium are the spins alone, without the orbital moment, which opposes the spin and is usually as large or larger. The real moments on plutonium, and their order, may be quite different, or they may vanish.", "Actinium and plutonium have no stable isotopes, so this crystal is radioactive.", "With spin–orbit coupling a gap in r²SCAN is usually too narrow, so it needn't be nearer the real one than the gap without.", "r²SCAN can choose the wrong magnetic order, or give one to a crystal that really has none."], "caution": "Some of these results are doubtful; see the notes after them.", "values": {"formation_energy_eV_per_atom": -2.599, "energy_above_hull_meV_per_atom": 49, "cohesive_energy_eV_per_atom": 5.41, "band_gap_eV": 1.64, "gap_is_direct": false, "least_direct_gap_eV": 1.79, "density_g_per_cm3": 7.73, "volume_Å3_per_atom": 15.09, "magnetic_order": "ferromagnetic", "kind_of_order_is_decided_in_this_method": false, "net_moment_μB_per_formula_unit": 1.0, "formation_energy_with_spin_orbit_eV_per_atom": -2.67, "band_gap_with_spin_orbit_eV": 1.3, "dimensions_of_bonding": 3, "is_polar": false, "nearest_neighbours_Å": {"Pu–O": 2.0, "Zn–O": 2.11, "Ac–O": 2.52}, "neighbours": {"Zn": "6 O at 2.11 Å [ZnO₆ octahedron, angles 80 to 94°]", "Ac": "6 O at 2.52 Å [AcO₆ octahedron, angles 84 to 98°]", "Pu": "6 O at 2.00 Å [PuO₆ octahedron, angles 85 to 94°]", "O": "1 Pu at 2.00 Å, 1 Zn at 2.11 Å and 1 Ac at 2.52 Å"}, "shortest_distances_of_other_pairs_Å": {"Zn–Pu": 3.09}, "lowest_mixture_of_other_formulas": [{"formula": "AcPuO4", "space_group": "C2/c", "share_of_atoms": 0.667, "formation_energy_eV_per_atom": -3.421, "structure_is_from": "our own calculations"}, {"formula": "ZnO", "space_group": "P6_3mc", "share_of_atoms": 0.222, "formation_energy_eV_per_atom": -1.636, "structure_is_from": "the Materials Project"}, {"formula": "O2", "space_group": "C2/m", "share_of_atoms": 0.111, "formation_energy_eV_per_atom": -0.028, "structure_is_from": "the Materials Project"}], "energy_above_that_mixture_meV_per_atom": 49}, "structure": {"cell": {"a": 5.36, "c": 5.459}, "sites": [["Zn", "1a", 0, 0, 0], ["Ac", "1d", "1/3", "2/3", 0.5], ["Pu", "1e", "2/3", "1/3", 0], ["O", "6l", 0.3485, 0.0387, 0.2091]], "relaxed_in": "r²SCAN", "before_relaxation": {"source": "a calculated one from the Alexandria database", "space_group": "P312", "cell": {"a": 5.419, "c": 5.471}, "sites": [["Zn", "1a", 0, 0, 0], ["Ac", "1d", "1/3", "2/3", 0.5], ["Pu", "1e", "2/3", "1/3", 0], ["O", "6l", 0.3505, 0.0378, 0.2108]]}}, "notes_on_the_results": {"notes": ["Another state ties with parallel spins, which are shown by convention.", "The lowest orders that were compared lie within 1 meV per magnetic atom of each other, so in this method the crystal would order only below about 10 K, if at all, unless other pairs of spins couple more strongly.", "Through its 6 O, Zn shares edges with 3 Pu, and corners with 6 Ac. Through its 6 O, Ac shares corners with 6 Zn and 6 Pu. Through its 6 O, Pu shares edges with 3 Zn, and corners with 6 Ac.", "The magnetic order is undecided, since the lowest states are too close to rank with confidence.", "The gap depends on the order: in r²SCAN and on the same k-points, another state, with opposed spins and no net moment, has a gap that is 0.05 eV wider.", "The band gap runs from the top of the valence bands at M in the minority spin to the bottom of the conduction bands at Γ in the other. The least direct gap within one spin lies at Γ. r²SCAN puts the filled 5f levels of plutonium too high and the empty ones too low, so the real gap may be much wider than r²SCAN's, as it was by 1.5 to 2 eV in our tests of three dioxides."]}, "run_times": {"relaxation_and_ground_state": ["The learned potential PET-OMat, first guess at the structure, which DFT may not use (9 atoms): 7 s on 4 vCPUs (AMD EPYC).", "r²SCAN single point, 8 runs: from 10 s (9 atoms, 4×4×4 k-mesh, light settings) to 2.0 min (9 atoms, 392 k-points, spin-polarised) on 4 vCPUs (Intel Xeon), summing to 8.4 min.", "r²SCAN single point, 5 runs (spin-polarised): from 11 s to 55 s (both of those: 18 atoms, 32 k-points, light settings) on 16 vCPUs (Intel Xeon), summing to 2.5 min.", "r²SCAN relaxation (9 atoms, 81 k-points, spin-polarised, 5 steps): 2.3 min on 4 vCPUs (Intel Xeon).", "r²SCAN single point with band energies (9 atoms, 392 k-points, bands at 66 k-points, spin-polarised): 28 s on 16 vCPUs (Intel Xeon).", "r²SCAN single point with band energies, 2 runs (9 atoms, spin-polarised): 47 s (4×4×4 k-mesh, bands at 12 k-points) and 2.1 min (392 k-points, bands at 9 k-points) on 4 vCPUs (Intel Xeon).", "r²SCAN+SOC single point with band energies (9 atoms, 4×4×4 k-mesh, bands at 12 k-points): 2.6 min on 4 vCPUs (Intel Xeon).", "r²SCAN+SOC single point with band energies (9 atoms, 4×4×4 k-mesh, with a search for the band edges over many further k-points): 2.1 min on 16 vCPUs (Intel Xeon).", "Together these used 2.4 vCPU-hours."]}}